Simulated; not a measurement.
{"formula": "Y2NiRhO6", "space_group": "P2_1/c", "property": "lattice thermal conductivity", "of": {"temperature_K": 300}, "method": {"name": "the phonons' Boltzmann equation with three-phonon, four-phonon and isotope scattering but none by electrons or spins, and wave-like tunnelling between branches, on forces from r²SCAN+U", "program": "The DFT code, phono3py 4.13 and FourPhonon 1.3, with our own scripts for the force constants", "known_error": "In our test on six metals, against the lattice's part in published calculations that have the electrons' scattering, three came within 15% and three were about 2 to 4 times too high, and four carbides and nitrides that we checked for their high values were 4 to 9 times too high."}, "notes": ["The crystal is taken as perfectly ordered, and any mixing of its elements on one kind of site, as in a solid solution, would usually lower the conductivity, and greatly if their masses differ widely.", "The conductivity is a mean over directions, for the perfect lattice as it is at 0 K, whether or not that survives to this temperature.", "The force constants were fitted to the forces in 70 randomly displaced supercells, without the long-range forces of Born charges, which need a gap.", "The forces are those of the ferrimagnetic state that was calculated, at 0 K. Heat that the spins carry is left out, and so is their scattering of phonons. That scattering would lower the lattice's part, above all where the spins are disordered.", "The strongest bonds set the cubic forces' share, which says little of a loosely held atom.", "The carriers' medians are weighted by the heat that each mode carries, and that of the free path needn't be the product of the other two. These medians follow whichever modes still carry the heat, so more scattering can raise them.", "Branches are counted from the lowest at each wavevector.", "The phonons' mesh has 315 wavevectors, and a listed mode's share of the heat is that of all its equivalent wavevectors together. The modes nearest Γ also stand for the longer waves that the mesh misses, so their shares, and those of the lowest frequencies, depend on the mesh.", "Tunnelling between branches is in the conductivity, and is left out of the shares of the heat and of the medians.", "An element's sites are numbered in the order in which the structure lists them.", "The heat capacity and the diffusivity too are the vibrations' alone.", "The supercells' electrons are smeared by 0.2 eV, which weakens any anomaly that comes from the Fermi surface.", "Wavevectors q are in the reciprocal axes of the conventional cell.", "The remaining notes are on the crystal's structure and ground state.", "r²SCAN+U can choose the wrong magnetic order, or give one to a crystal that really has none."], "caution": "Some of these results are doubtful; see the notes after them.", "values": {"conductivity_W_per_m_K": 5.6, "conductivity_by_axis_W_per_m_K": {"a": 5.4, "b": 6.1, "c": 5.2}, "isotopically_pure_conductivity_W_per_m_K": 5.6, "conductivity_in_100_nm_grains_W_per_m_K": 3.8, "conductivity_by_axis_within_one_100_nm_grain_W_per_m_K": {"a": 3.8, "b": 4.0, "c": 3.6}, "frequency_below_which_heat_is_carried_in_100_nm_grains_cm-1": {"50%": 82, "90%": 239}, "percent_of_heat_by_the_lowest_three_branches_in_100_nm_grains": 61, "lattice_thermal_diffusivity_mm2_per_s": 1.9, "isochoric_heat_capacity_MJ_per_m3_K": 2.92, "heat_carriers": {"median_free_path_nm": 38, "median_speed_km_per_s": 3.1, "median_lifetime_ps": 8.5, "percent_of_heat_capacity_that_carries_half_the_heat": 0.57}, "frequency_below_which_heat_is_carried_cm-1": {"50%": 61, "90%": 198}, "percent_of_heat_by_frequency_cm-1": {"0 to 50": 24, "50 to 100": 50, "100 to 150": 9, "150 to 200": 7, "200 to 250": 4, "250 to 300": 2, "over 300": 4}, "percent_of_heat_by_branch": {"1": 25, "2": 22, "3": 27, "4": 4, "5": 2, "6": 2, "7 to 60": 20}, "modes_that_carry_the_most_heat": [{"branch": 3, "at": "q = (0, 1/7, 0)", "equivalent_wavevectors": 2, "frequency_cm-1": 58, "speed_km_per_s": 6.8, "lifetime_ps": 34, "percent_of_heat": 6.9}, {"branch": 3, "at": "q = (1/9, 0, −1/5)", "equivalent_wavevectors": 2, "frequency_cm-1": 51, "speed_km_per_s": 6.1, "lifetime_ps": 29, "percent_of_heat": 4.1}, {"branch": 3, "at": "q = (1/9, 0, 0)", "equivalent_wavevectors": 2, "frequency_cm-1": 52, "speed_km_per_s": 5.9, "lifetime_ps": 29, "percent_of_heat": 4.0}, {"branch": 1, "at": "q = (1/9, 1/7, 0)", "equivalent_wavevectors": 4, "frequency_cm-1": 38, "speed_km_per_s": 3.0, "lifetime_ps": 37, "percent_of_heat": 2.5}, {"branch": 3, "at": "q = (0, 0, 1/5)", "equivalent_wavevectors": 2, "frequency_cm-1": 56, "speed_km_per_s": 6.0, "lifetime_ps": 17, "percent_of_heat": 2.5}, {"branch": 1, "at": "q = (1/9, 1/7, −1/5)", "equivalent_wavevectors": 4, "frequency_cm-1": 37, "speed_km_per_s": 3.1, "lifetime_ps": 36, "percent_of_heat": 2.4}, {"branch": 2, "at": "q = (0, 1/7, 0)", "equivalent_wavevectors": 2, "frequency_cm-1": 34, "speed_km_per_s": 3.9, "lifetime_ps": 33, "percent_of_heat": 2.2}, {"branch": 3, "at": "q = (1/9, 1/7, −1/5)", "equivalent_wavevectors": 4, "frequency_cm-1": 77, "speed_km_per_s": 6.2, "lifetime_ps": 8.0, "percent_of_heat": 2.2}], "heat_capacity_weighted_anharmonic_linewidth_percent_of_frequency": 1.9, "cubic_forces_at_classical_thermal_displacements_percent_of_harmonic": 16, "four_phonon_percent_of_heat_carrying_phonons_scattering": 10, "tunnelling_percent_of_conductivity": 7}, "structure": {"cell": {"a": 5.267, "b": 5.665, "c": 9.142, "beta": 124.45}, "sites": [["Y", "4e", 0.2217, 0.0787, 0.7476], ["Ni", "2a", 0, 0, 0], ["Rh", "2d", 0.5, 0, 0.5], ["O", "4e", 0.1252, 0.1923, 0.4406], ["O", "4e", 0.2603, 0.7, 0.4396], ["O", "4e", 0.3729, 0.0414, 0.2523]], "relaxed_in": "r²SCAN+U (U = 2.4 eV on Ni)", "starting_structure": "a calculated one from the Alexandria database"}, "ground_state": {"method": "r²SCAN+U", "program": "dft", "energy_above_hull_meV_per_atom": 16, "magnetic_order": "ferrimagnetic", "kind_of_order_is_decided_in_this_method": false}, "notes_on_the_results": {"notes": ["In r²SCAN+U the crystal has no gap, or one of under 0.1 eV. Heat that electrons carry, which is most of a good metal's, is left out, and so is their scattering of phonons. In our test, InAs, InSb and black phosphorus, whose calculated gaps are under 0.1 eV, came within 13% of their measured conductivities. Cu, TiC and θ-TaN came within 15% of the lattice's part in published calculations that have that scattering, but W was 4 times as high. Al was about 2 to 3.5 times as high as published even without it. TiN, HfN, TaC and NbC, which were checked for their high values, were 4 to 9 times as high as published lattice parts.", "The conductivity would be 10% higher without four-phonon scattering, and unchanged in the relaxation-time approximation.", "Our own correction for the longest sound waves, which phono3py's mesh samples poorly, gives 17% of the conductivity.", "The grains' walls are taken to scatter every phonon. The conductivity in grains includes 0.41 W/(m K) of tunnelling, which was calculated again with the walls' scattering added to the modes' widths. The values by axis within one grain include tunnelling.", "Tunnelling isn't calculated again for the mean values without four-phonon scattering and with one isotope of each element, but is held at 0.41 W/(m K).", "By the fitted force constants, the lowest optical mode at Γ is 85 cm⁻¹, with 56% of its kinetic energy on Y, 21% on O (11% on O1) and 18% on Rh; and the lowest mode of the waves that double the cell, at q = (0, 0, 1/2), is 65 cm⁻¹, moving the atoms mostly along a, with 45% of its kinetic energy on Y, 23% on Rh, 22% on O and 11% on Ni. A mode can be low because its atoms are heavy, so these shares needn't show which atom is held most loosely.", "A separate calculation of its harmonic spectrum, by frozen waves, found no imaginary mode at its own wavevectors.", "The remaining notes are on the crystal's structure and ground state.", "The magnetic order is undecided, since the lowest states are too close to rank with confidence.", "Against the structure on which the magnetic orders were first compared, the lowest one's relaxation strains the crystal by up to 1.4% and shifts atoms by up to 0.04 Å.", "The crystal comes out as a metal with its U, which suits insulators: a U favours moments, and an order of charges or orbitals that would open a gap can be missed.", "The ground state leaves out spin–orbit coupling, which is strong on Rh, and can change or remove the moments, and with them the order and any gap."]}, "run_times": {"this_property": ["Drawing of randomly displaced supercells: 2 s on 4 vCPUs (AMD EPYC).", "r²SCAN+U single point, 74 runs (spin-polarised): from 66 s (60 atoms, 30 k-points) to 11 min (100 atoms, 30 k-points) on 16 vCPUs, summing to 4.3 h.", "phono3py and FourPhonon, phonon Boltzmann transport with three-phonon scattering and randomly sampled four-phonon processes, after a fit of force constants to given forces (20 atoms, 315 three-phonon q-points): 6.5 min on 16 vCPUs (Intel Xeon).", "Together these used 70 vCPU-hours."]}}